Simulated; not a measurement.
{"formula": "MnPd5Sn3", "space_group": "P6_3/mcm", "property": "magnetic ground state among collinear orders", "method": {"name": "r²SCAN", "program": "dft", "known_error": "On metals of V to Ni other than oxides and halides in our tests, it told rightly whether a magnet has a net moment or is an antiferromagnet in 82 of 96, made strong magnets' net moments 14% too large on average, and gave moments to 13 of 22 that have no magnetic order. Its competing phases and elements may have used any of our builds. Put on one zero, their energies agreed within 0.13 meV per atom in nine of ten, but about one magnetic run in fifty ended in another state."}, "notes": ["The moments are spins alone, and a site's is that within a sphere whose radius is about 0.4 of its atom's shortest bond.", "The values with spin–orbit coupling rest on a further run, with no atom moved and the spins started along c. All the others leave it out.", "Moments that are too large can reverse the polarisation's sign, as they do in iron.", "In our tests r²SCAN made most magnetic metals' net moments too large, a few by over half. A weak moment can be several times too large, and even a large one may not be real."], "caution": "Some of these results are doubtful; see the notes after them.", "values": {"magnetic_order": "ferromagnetic", "kind_of_order_is_decided_in_this_method": true, "net_moment_μB_per_formula_unit": 4.11, "magnetisation_T": 0.31, "site_moments_μB": {"Mn": 4.05}, "spin_polarisation_at_fermi_level_percent": -5, "with_spin_orbit": {"sizes_of_spin_moments_μB": {"Mn": 4.04}, "net_spin_moment_μB_per_formula_unit": 4.02}, "without_it_on_the_same_k_points": {"sizes_of_spin_moments_μB": {"Mn": 4.04}, "net_spin_moment_μB_per_formula_unit": 4.02}, "list_of_orders": [{"order": "parallel spins", "energy_meV_per_magnetic_atom": 0}, {"order": "spins opposed in none of the Mn–Mn pairs at 2.84 Å and 1/3 at 7.87 Å", "energy_meV_per_magnetic_atom": 15.6}, {"order": "spins opposed in none of the Mn–Mn pairs at 2.84 Å and 2/3 at 7.87 Å", "energy_meV_per_magnetic_atom": 26}, {"order": "spins opposed in all of the Mn–Mn pairs at 2.84 Å and none at 7.87 Å", "energy_meV_per_magnetic_atom": 39}]}, "structure": {"cell": {"a": 7.867, "c": 5.695}, "sites": [["Mn", "2b", 0, 0, 0], ["Pd", "4d", "1/3", "2/3", 0], ["Pd", "6g", 0.3037, 0, 0.25], ["Sn", "6g", 0.6408, 0, 0.25]], "relaxed_in": "r²SCAN", "starting_structure": "a calculated one from the Alexandria database"}, "ground_state": {"method": "r²SCAN", "program": "dft", "energy_above_hull_meV_per_atom": 46}, "notes_on_the_results": {"notes": ["By their coarse meshes of k-points, the list's energies can be several meV off.", "The polarisation is averaged over about 0.1 eV, and is negative since it favours the minority spin.", "This is the lowest state found from seven collinear starts. The list's distances and energies, per Mn, are from rougher runs with fewer k-points, on the structure relaxed from parallel spins. With the two compared states relaxed and with the full k-points, the best other state of short period (spins opposed in none of the pairs at 2.84 Å and 2/3 at 7.87 Å) lies 23 meV per Mn higher. An order that turns over less often, as with two layers up and two down, or unevenly, as with one spin in four, lies closer to parallel spins, at +11.7 meV per Mn with the full k-points, but isn't counted as the best other state. The list leaves out further states, from +44 up."]}}